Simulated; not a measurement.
{"formula": "Rb2S2", "space_group": "Immm", "property": "lattice thermal conductivity", "of": {"temperature_K": 300}, "method": {"name": "the phonons' Boltzmann equation with three-phonon, four-phonon and isotope scattering, and wave-like tunnelling between branches, on forces from r²SCAN+rVV10", "program": "The DFT code, phono3py 4.13 and FourPhonon 1.3, with our own scripts for the force constants", "known_error": "In our test of r²SCAN near 300 K on 7 crystals with such strongly damped phonons, it was typically a factor of 1.4 from the measured value, and mostly too low."}, "notes": ["The conductivity is a mean over directions, for the perfect lattice as it is at 0 K, whether or not that survives to this temperature.", "The force constants were fitted to the forces in 128 randomly displaced supercells, with Born charges found by perturbation theory with r²SCAN.", "The strongest bonds set the cubic forces' share, which says little of a loosely held atom.", "The carriers' medians are weighted by the heat that each mode carries, and that of the free path needn't be the product of the other two. These medians follow whichever modes still carry the heat, so more scattering can raise them.", "The carriers' speed along a direction is only its part that way, and the figures that name no direction are of the mean.", "Branches are counted from the lowest at each wavevector.", "The phonons' mesh has 3,978 wavevectors, and a listed mode's share of the heat is that of all its equivalent wavevectors together. The modes nearest Γ also stand for the longer waves that the mesh misses, so their shares, and those of the lowest frequencies, depend on the mesh.", "Tunnelling between branches is in the conductivity, and is left out of the shares of the heat and of the medians.", "Wavevectors q are in the reciprocal axes of the conventional cell.", "The remaining notes are on the crystal's structure and ground state.", "A real form can lie above another if it is made at high pressure or temperature. DFT can also misrank two forms, as r²SCAN puts rutile above anatase, and hcp Co above bcc.", "The gap in r²SCAN+rVV10 is typically 20 to 30% too narrow, by our tests."], "caution": "Some of these results are doubtful; see the notes after them.", "structure": {"cell": {"a": 4.942, "b": 6.856, "c": 8.585}, "sites": [["Rb", "4i", 0, 0, 0.2729], ["S", "4g", 0, 0.3453, 0]], "relaxed_in": "r²SCAN+rVV10", "starting_structure": "a calculated one from the Materials Project"}, "values": {"conductivity_W_per_m_K": 2.3, "conductivity_by_axis_W_per_m_K": {"a": 3.5, "b": 1.6, "c": 1.9}, "isotopically_pure_conductivity_W_per_m_K": 2.3, "conductivity_in_100_nm_grains_W_per_m_K": 1.7, "conductivity_by_axis_within_one_100_nm_grain_W_per_m_K": {"a": 2.6, "b": 1.1, "c": 1.3}, "frequency_below_which_heat_is_carried_in_100_nm_grains_cm-1": {"50%": 35, "90%": 61}, "percent_of_heat_by_the_lowest_three_branches_in_100_nm_grains": 93, "lattice_thermal_diffusivity_mm2_per_s": 2.2, "isochoric_heat_capacity_MJ_per_m3_K": 1.08, "heat_carriers": {"median_free_path_nm": 29, "median_speed_km_per_s": 1.8, "median_lifetime_ps": 15, "percent_of_heat_capacity_that_carries_half_the_heat": 2.7}, "heat_carriers_along_the_best_direction": {"median_speed_km_per_s": 1.6, "median_lifetime_ps": 15, "percent_of_heat_capacity_that_carries_half_the_heat": 1.9}, "heat_carriers_along_the_worst_direction": {"median_speed_km_per_s": 1.2, "median_lifetime_ps": 15, "percent_of_heat_capacity_that_carries_half_the_heat": 0.87}, "frequency_below_which_heat_is_carried_cm-1": {"50%": 30, "90%": 56}, "percent_of_heat_by_frequency_cm-1": {"0 to 10": 8, "10 to 20": 20, "20 to 30": 21, "30 to 40": 22, "40 to 50": 14, "50 to 60": 7, "60 to 70": 2, "70 to 80": 1, "over 80": 4}, "percent_of_heat_by_branch": {"1": 46, "2": 28, "3": 20, "4": 1, "5": 1, "6": 2, "7 to 12": 2}, "modes_that_carry_the_most_heat": [{"branch": 3, "at": "q = (1/17, 0, 0)", "equivalent_wavevectors": 2, "frequency_cm-1": 12, "speed_km_per_s": 2.9, "lifetime_ps": 150, "percent_of_heat": 1.6}, {"branch": 3, "at": "q = (0, 0, 1/9)", "equivalent_wavevectors": 2, "frequency_cm-1": 14, "speed_km_per_s": 3.3, "lifetime_ps": 94, "percent_of_heat": 1.4}, {"branch": 3, "at": "q = (1/17, 1/13, 0)", "equivalent_wavevectors": 4, "frequency_cm-1": 15, "speed_km_per_s": 2.8, "lifetime_ps": 82, "percent_of_heat": 1.3}, {"branch": 2, "at": "q = (1/17, 1/13, 1/9)", "equivalent_wavevectors": 8, "frequency_cm-1": 11, "speed_km_per_s": 2.0, "lifetime_ps": 82, "percent_of_heat": 1.2}, {"branch": 3, "at": "q = (0, 1/13, 0)", "equivalent_wavevectors": 2, "frequency_cm-1": 11, "speed_km_per_s": 3.0, "lifetime_ps": 120, "percent_of_heat": 1.2}, {"branch": 2, "at": "q = (1/17, 0, 1/9)", "equivalent_wavevectors": 4, "frequency_cm-1": 10, "speed_km_per_s": 1.7, "lifetime_ps": 170, "percent_of_heat": 1.1}, {"branch": 2, "at": "q = (0, 1/13, 1/9)", "equivalent_wavevectors": 4, "frequency_cm-1": 8, "speed_km_per_s": 1.5, "lifetime_ps": 220, "percent_of_heat": 1.1}, {"branch": 3, "at": "q = (1/17, 0, 1/9)", "equivalent_wavevectors": 4, "frequency_cm-1": 17, "speed_km_per_s": 2.9, "lifetime_ps": 53, "percent_of_heat": 1.0}], "heat_capacity_weighted_anharmonic_linewidth_percent_of_frequency": 7.3, "that_linewidth_without_four_phonon_scattering_percent": 4.1, "cubic_forces_at_classical_thermal_displacements_percent_of_harmonic": 27, "four_phonon_percent_of_heat_carrying_phonons_scattering": 13, "tunnelling_percent_of_conductivity": 4}, "ground_state": {"method": "r²SCAN+rVV10", "program": "dft", "energy_above_hull_meV_per_atom": 15, "magnetic_order": "none"}, "notes_on_the_results": {"notes": ["The conductivity would be 6% lower in the relaxation-time approximation.", "Our own correction for the longest sound waves, which phono3py's mesh samples poorly, gives 6% of the conductivity.", "The grains' walls are taken to scatter every phonon. The conductivity in grains includes 0.08 W/(m K) of tunnelling, which was calculated again with the walls' scattering added to the modes' widths. The values by axis within one grain include tunnelling.", "Tunnelling isn't calculated again for the mean value with one isotope of each element, but is held at 0.08 W/(m K).", "No value is given without four-phonon scattering, since it came out over three times as high or unphysical, as can happen where a mode has almost no three-phonon decay on the mesh.", "By the fitted force constants, the lowest optical mode at Γ is 64 cm⁻¹, with 78% of its kinetic energy on Rb and 22% on S; and the lowest mode of the waves that double the cell, at q = (0, 1/2, 1/2), is 21 cm⁻¹, moving the atoms mostly along a, with 71% of its kinetic energy on Rb and 29% on S. Under 40 cm⁻¹ the fit can be off by tens of cm⁻¹, and can hide a weak instability. A mode can be low because its atoms are heavy, so these shares needn't show which atom is held most loosely.", "At 300 K its phonons are strongly damped. Heat then also shifts their frequencies, which is left out, and can change the value by a third or more.", "A separate calculation of its harmonic spectrum, by frozen waves, found no imaginary mode at its own wavevectors.", "The remaining notes are on the crystal's structure and ground state.", "The crystal lies 15 meV per atom above another structure of this formula, one built by analogy with a form of RbTe, in space group Pbam."]}, "run_times": {"this_property": ["Drawing of randomly displaced supercells: 1 s on 4 vCPUs (AMD EPYC).", "r²SCAN+rVV10 single point, 44 runs: from 5 s (32 atoms, 8 k-points) to 18 s (32 atoms, 18 k-points) on 16 vCPUs (AMD EPYC), summing to 6.4 min.", "r²SCAN+rVV10 single point, 88 runs: from 6 s (16 atoms, 2×2×2 k-mesh) to 19 s (28 atoms, 6 k-points) on 4 vCPUs (AMD EPYC), summing to 19 min.", "r²SCAN DFPT permittivity and Born charges with their ground state (4 atoms, 96 k-points, further k-points of its own for the field's response): 15 s on 4 vCPUs (AMD EPYC).", "phono3py and FourPhonon, phonon Boltzmann transport with three-phonon scattering and randomly sampled four-phonon processes, after a fit of force constants to given forces (4 atoms, 3,978 three-phonon q-points): 6.9 min on 16 vCPUs (AMD EPYC).", "Together these used 4.9 vCPU-hours."]}}